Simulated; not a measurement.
{"formula": "InSb", "space_group": "F-43m", "property": "the band gap in LAK, TASK, mTASK or HLE17, semilocal stand-ins for a hybrid", "method": {"name": "a meta-GGA made for gaps, starting from the crystal as relaxed in r²SCAN+rVV10", "program": "VASP 6.6.1", "settings": {"functional": "HLE17"}, "run_in": "HLE17", "in_general": "Each meta-GGA is self-consistent on the ground state's structure and magnetic order, without spin–orbit coupling. In our tests against measured gaps, mean errors for s–p semiconductors and wide-gap insulators were: TASK +0.1 and −0.5 eV, mTASK +0.4 and +0.5, LAK −0.2 and −2.4, HLE17 −0.3 and −1.7, and r²SCAN −0.6 and −2.5. All were low for oxides with empty d shells, and TASK averaged −0.7 in oxides and fluorides. VASP gives the levels, and our own scripts find the band edges. Any check in GPAW calls Libxc through a wrapper of our own for LAK and HLE17, and makes some of its PAW files afresh.", "caveats": ["HLE17's authors scaled its exchange and correlation empirically, partly to match semiconductors' measured band gaps, and this crystal may have been among those used."]}, "values": {"band_gap_in_HLE17_in_eV": 0, "excess_of_the_least_direct_gap_over_the_band_gap_in_HLE17_in_eV": null}, "structure": {"cell": {"a": 6.522}, "sites": [["In", "4a", 0, 0, 0], ["Sb", "4c", 0.25, 0.25, 0.25]], "relaxed_in": "r²SCAN+rVV10", "starting_structure": "a measured one from the Crystallography Open Database"}, "notes_on_the_results": {"notes": ["Band gap in HLE17, by VASP, on the structure that r²SCAN+rVV10 gave: none, or under 0.05 eV, as the valence and conduction bands touch or nearly do. Both edges are at Γ. The bands cross or nearly do, for instance at Γ.", "Band gap in r²SCAN+rVV10 itself, by our DFT code in the ground state: 0.11 eV, direct, at Γ."]}, "run_times": {"this_calculation": ["VASP, HLE17 ground state and band-edge search (2 atoms, 7×7×7 k-mesh): 72 s on 16 vCPUs (AMD EPYC)."]}}